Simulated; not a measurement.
{"step": "SiCl* → Cl* + Si*", "face": "Mo(111)", "about": "Part of a network of reactions for the thermal atomic layer deposition of Mo on itself. The slab was cut from the crystal at rev-vdW-DF2's lattice (a = 3.149 Å), and is 9.7 Å thick, with its lowest 50% of atoms held. In rev-vdW-DF2 its surface energy is 8% above that of the lowest face that was tried, (110). In rev-vdW-DF2's tests of this slab with Cl, CO and an adatom, a finer k-mesh than the energies' moved an energy of adsorption by up to 0.03 eV (1.5%), a wider cell (where the site was the same) by 0.010 eV (0.6%), and more held layers by 0.06 eV (3.7%), where the percentages are of those energies' mean size.", "method": "Plane-wave PAW DFT in our DFT code. rev-vdW-DF2 made the structures and vibrations, from starts that learned potentials proposed, and r²SCAN+rVV10, optB88-vdW and RPBE are single points on those structures. optB88-vdW is close kin to rev-vdW-DF2, so their agreement shows little, and RPBE has no dispersion, so it binds large fragments too weakly. A star marks what is adsorbed. Each fragment is alone in its cell on a clean face, where a film that grows is crowded and rough. Energies are electronic, with no zero-point energy unless they say so. The slab is Mo84, with its lowest 42 atoms held, in a cell of 1.20 nm² by 27.5 Å, with a dipole correction. Its k-mesh is 2×2 shifted for structures and 3×3 shifted for energies, which are extrapolated from a Gaussian smearing of 0.2 eV. Each energy had a search for lower electronic states. rev-vdW-DF2's also tested for a magnet, and the other methods have spin only where it found one. Wavenumbers are with the slab held still, so by the reduced mass the stretch of a bond to one of its atoms is too low, by up to about half where that atom is much the lighter. Reactants and products are each at their lowest found, and apart, from runs that aren't among those timed here. Atoms count as bonded within 1.22 times the sum of their covalent radii plus 0.1 Å, and hollows of different stacking aren't told apart.", "search": "The learned potential PET-MAD began 18 scans and 40 guesses with the bonds half made, and refined the lowest. Another learned potential climbed from 32 copies of the lowest tops. DFT tried 2 of the lowest paths, and a lower one may exist. Moves between sites and conformers are taken to be faster than the step. One calculator jumped between all these structures, which is the likely cause of any warning on its trajectory's energy.", "known_errors": ["Against 15 barriers of small molecules on Ru, Rh, Ir and NiAl, derived from measurements (three are those of functionals that match molecular beams, one of them RPBE), the mean absolute error was 0.41 eV (46% of the mean size) in rev-vdW-DF2, 0.50 (55%) in r²SCAN+rVV10, 0.35 (39%) in optB88-vdW and 0.16 (18%) in RPBE. On average rev-vdW-DF2 put the 7 from the gas 0.56 eV (77%) too low, the 5 splittings on the surface 0.29 eV (31%) too low and the 3 recombinations 0.28 eV (22%) too high. In rev-vdW-DF2, 29 differences between them of over 0.2 eV (0.87 on average) were 58% off, and 86% had the right sign. So rev-vdW-DF2 missed our pass mark (0.2 eV and 25%, with differences under 50% off and 85% right in sign). RPBE met it. Trends between faces are barely tested. No measured case had a halogen, a precursor or a large ligand, or was on Mo or a silicide.", "A random 162 steps were searched again on PET-MAD alone, about three times as hard and from another seed. In rev-vdW-DF2 its top was over 0.1 eV lower (about 14% of a typical barrier) in 24, and that much higher in 11. Only 10 of the lower ones were converged saddles that lead to the products, and those were at most 0.5 eV lower.", "As a test of the program alone, VASP made r²SCAN+rVV10 single points on the same structures for 1099 steps of smaller fragments without spin. Its barriers differed from our DFT code's by a mean 0.004 eV (0.6% of their mean size), and by at most 0.03."], "outcome": "In DFT a rough band between a minimum of the reactants and one of the products showed no saddle above both, so the top is the highest minimum on it.", "top_above_the_reactants_eV": {"rev-vdW-DF2": 0.0, "r²SCAN+rVV10": 0.0, "optB88-vdW": 0.0, "RPBE": 0.0, "range": "0.00 eV, of values near zero (0.00 eV without RPBE)"}, "reaction_energy_eV": {"rev-vdW-DF2": -1.3, "r²SCAN+rVV10": -1.49, "optB88-vdW": -1.3, "RPBE": -1.08, "range": "0.41 eV, 32% of their mean size (0.19 eV without RPBE)", "signs": "agree"}, "rates": {"about": "By transition-state theory, at kT/h over the highest in free energy of the top and the two sides, with no tunnelling, diffusion or count of equivalent paths. Where two fragments meet, a constant is per site, and is to be multiplied by both coverages. The adsorbate's atoms vibrate harmonically on a rigid slab, with imaginary modes and those under 50 cm⁻¹ raised to that, which understates the entropy of what is loosely bound.", "°C": [200, 300, 400], "forward": {"rev-vdW-DF2_zero_point_change_to_the_top_eV": 0.0, "rev-vdW-DF2_prefactor_over_the_top_at_300_°C_per_s": "1.2e+13", "log10_rate_constant_per_s": {"rev-vdW-DF2": [13.0, 13.1, 13.1], "r²SCAN+rVV10": [13.0, 13.1, 13.1], "optB88-vdW": [13.0, 13.1, 13.1], "RPBE": [13.0, 13.1, 13.1], "range": [0.0, 0.0, 0.0], "range_without_RPBE": [0.0, 0.0, 0.0]}}, "backward": {"rev-vdW-DF2_zero_point_change_to_the_top_eV": 0.0, "rev-vdW-DF2_prefactor_over_the_top_at_300_°C_per_s": "3.0e+13", "log10_rate_constant_per_s": {"rev-vdW-DF2": [-0.5, 2.0, 3.8], "r²SCAN+rVV10": [-2.4, 0.4, 2.4], "optB88-vdW": [-0.5, 2.0, 3.8], "RPBE": [1.9, 4.0, 5.5], "range": [4.3, 3.6, 3.1], "range_without_RPBE": [1.9, 1.6, 1.4]}}}, "in_rev-vdW-DF2": {"apart": {"SiCl*": "Si to 7 Mo", "Cl*": "Cl to 3 Mo", "Si*": "Si to 7 Mo"}, "along_the_path": {"before": {"eV_against_the_top_on_the_structures_mesh": 0.0, "parting_Si1–Cl2_Å": 2.15, "bonded": "Si to 7 Mo"}, "top": {"eV_against_the_top_on_the_structures_mesh": 0.0, "parting_Si1–Cl2_Å": 2.15, "bonded": "Si to 7 Mo"}, "after": {"eV_against_the_top_on_the_structures_mesh": -1.39, "parting_Si1–Cl2_Å": 4.74, "bonded": "Si to 7 Mo; Cl to 3 Mo"}}, "at_the_top": {"bonds_to_the_slab_Å": {"Si1–Mo(s)": [2.56, 2.71, 2.72, 2.73, 2.97, 2.97, 2.98]}, "own_bonds_Å": {"Si1–Cl2": 2.15}, "bader_charge_e": -0.56, "bader_charges_e": {"Si1": 0.17, "Cl2": -0.73}, "work_function_eV": {"clean": 4.27, "with_it": 4.71}, "d_band_centre_of_the_bonded_atoms_when_clean_eV": -0.17, "largest_move_of_a_slab_atom_Å": 0.23, "wavenumbers_cm-1": "30 35 147 151 166 455", "structure_Å": "Si1 0.00 0.00 0.89; Cl2 -0.06 -0.01 3.03; Mo(s) -0.01 0.00 -1.67; Mo(s) -2.49 0.48 -0.67; Mo(s) 0.82 -2.39 -0.67; Mo(s) 1.66 1.91 -0.67; Mo(s) -0.86 2.44 0.02; Mo(s) 2.52 -0.49 0.03; Mo(s) -1.70 -1.95 0.03"}}, "notes": ["Another path has a saddle in rev-vdW-DF2, at +0.00 eV from this top."], "run_times": ["a search for a fragment's poses with the learned potential PET-MAD (86 atoms): 176 s on 16 vCPUs (AMD EPYC).", "a search for a step's saddles with the learned potential PET-MAD (86 atoms): 896 s on 16 vCPUs (Intel Xeon).", "rev-vdW-DF2 search for a saddle and its ends in our DFT code, with the learned potential PET-MAD choosing the steps, 2 runs (86 atoms): 2,598 to 6,098 s each on 16 vCPUs (Intel Xeon).", "rev-vdW-DF2 relaxation of a slab in our DFT code (84 atoms): 71 s on 16 vCPUs (Intel Xeon).", "rev-vdW-DF2 single point on a slab in our DFT code, with a search for lower electronic states, 2 runs (84 atoms): 73 to 595 s each on 16 vCPUs (AMD EPYC, Intel Xeon).", "r²SCAN+rVV10 single point on a slab in our DFT code, with a search for lower electronic states, 2 runs (84 to 86 atoms): 220 to 1,086 s each on 16 vCPUs (AMD EPYC, Intel Xeon).", "optB88-vdW single point on a slab in our DFT code, with a search for lower electronic states, 2 runs (84 to 86 atoms): 70 to 146 s each on 16 vCPUs (AMD EPYC).", "RPBE single point on a slab in our DFT code, with a search for lower electronic states, 2 runs (84 to 86 atoms): 80 to 82 s each on 16 vCPUs (AMD EPYC).", "searches for saddles and their ends with a learned potential, and not DFT (86 atoms): 52 s on one shared H100.", "a run of our DFT code that needed more memory (86 atoms): 431 s on 16 vCPUs (AMD EPYC).", "rev-vdW-DF2 single point on a slab in our DFT code, with a search for lower electronic states (86 atoms): 661 s on 32 vCPUs (Intel Xeon).", "rev-vdW-DF2 force constants of an adsorbate by finite differences in our DFT code (86 atoms): 674 s on 16 vCPUs (Intel Xeon)."]}